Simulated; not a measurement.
{"formula": "Zr3Mn3Ge2Si", "space_group": "P-62m", "property": "magnetic moments under pressure", "method": {"name": "r²SCAN, from cells of slightly less and more volume with the shape and atoms relaxed, at 0 K", "program": "dft", "known_error": "In our tests of r²SCAN on three strongly magnetic metals, the net moment's fall with pressure was within 12% of the measured one in two of them, but three times too small in YFe₂, and in 29 crystals whose d ln m/d ln V was 1 or more, another meta-GGA found no magnetic order in half, and typically differed by a factor of two in the rest."}, "notes": ["r²SCAN can give V, Cr or Mn moments that are too large, or that the real metal lacks, and may then make it far too soft. In one test, on ten metals in which a third or more of the atoms were of those elements and had at least 1 μB, three bulk moduli were 24 to 43% below the measured ones, and the rest within 18%.", "The remaining notes are on the crystal's structure and ground state.", "r²SCAN can give a metal moments that are too large, or that the real one lacks, and can choose the wrong order.", "r²SCAN's large moments on Mn made several metals' volumes over 5% too large in our tests."], "values": {"log_moment_slope_with_log_volume": 1.02, "hydrostatic_bulk_modulus_GPa": 123}, "structure": {"cell": {"a": 6.766, "c": 3.806}, "sites": [["Zr", "3f", 0.4107, 0, 0], ["Mn", "3g", 0.762, 0, 0.5], ["Ge", "2d", "1/3", "2/3", 0.5], ["Si", "1a", 0, 0, 0]], "relaxed_in": "r²SCAN", "starting_structure": "a guess, made by putting other elements into another crystal's structure, and relaxing or resizing it with learned potentials"}, "ground_state": {"method": "r²SCAN", "program": "dft", "energy_above_hull_meV_per_atom": 0, "magnetic_order": "ferromagnetic"}, "notes_on_the_results": {"notes": ["With 2% less and more volume (steps of 0.02 in ln V), and the shape and atoms relaxed, in the same magnetic order, the pressure changes by +2.57 and −2.33 GPa, which is a bulk modulus of 123 GPa. Each 1% of volume changes a by 0.35% and c by 0.30%.", "The integral of the spin density's size, which is 1.44 μB per atom, changes by −2.04% when squeezed and by +2.02% when stretched, so d ln m/d ln V is 1.02. The net moment changes by −0.071 and +0.087 μB per formula unit."]}, "run_times": {"this_property": ["r²SCAN relaxation in a fixed cell, 7 runs (9 atoms, 832 k-points, spin-polarised): from 9 s (1 step) to 52 s (4 steps) on 16 vCPUs, summing to 3.4 min."]}}